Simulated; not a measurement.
{"formula": "ZrRhIrGa", "space_group": "I-4m2", "property": "electric field gradients and quadrupole couplings", "method": {"name": "r²SCAN", "program": "dft", "known_error": "These runs use's own PAW data, which differ from the ground state's."}, "notes": ["The gradients are for atoms at rest. Vzz is the tensor's principal value of largest size. A coupling is the size of eQVzz/h, for the isotope's tabulated quadrupole moment Q (Stone, IAEA, INDC(NDS)-0833, 2021).", "Spin–orbit coupling is left out, which can move the gradients at and beside Ir. In our tests it moved some heavy elements' by next to nothing, and Bi's in Bi₂Se₃ by over half."], "caution": "Some of these results are doubtful; see the notes after them.", "structure": {"cell": {"a": 4.218, "c": 7.045}, "sites": [["Zr", "2a", 0, 0, 0], ["Rh", "2c", 0, 0.5, 0.25], ["Ir", "2d", 0, 0.5, 0.75], ["Ga", "2b", 0, 0, 0.5]], "relaxed_in": "r²SCAN", "starting_structure": "a calculated one from the Open Quantum Materials Database"}, "values": {"sites": {"Zr": {"Vzz_1e21_V_per_m2": -1.08, "asymmetry": 0.0, "isotope": "91Zr", "quadrupole_coupling_size_MHz": 4.6, "highest_NQR_line_MHz": 1.38}, "Rh": {"Vzz_1e21_V_per_m2": 2.65, "asymmetry": 0.0}, "Ir": {"Vzz_1e21_V_per_m2": 9.19, "asymmetry": 0.0, "Vzz_axis": "along c", "isotope": "191Ir", "quadrupole_coupling_size_MHz": 181, "highest_NQR_line_MHz": 90.7}, "Ga": {"Vzz_1e21_V_per_m2": 0.84, "asymmetry": 0.0, "isotope": "69Ga", "quadrupole_coupling_size_MHz": 3.49, "highest_NQR_line_MHz": 1.74}}}, "ground_state": {"method": "r²SCAN", "program": "dft", "energy_above_hull_meV_per_atom": 0, "magnetic_order": "none"}, "notes_on_the_results": {"notes": ["By Löwdin's projections in the DFT code, Ir's d orbitals hold 8.05 electrons, and dxy + dx²−y² − (dxz + dyz)/2 − dz² is −0.05, with z along the axis of Vzz. These counts move charge from anions to cations, so they compare only between sites with like neighbours, and to about 0.03 electron. A positive imbalance makes Vzz more positive, but uneven p orbitals, which aren't counted, often outweigh it.", "The gradient at Ir is less sure than the known error says.", "At Zr, Rh and Ga, a coarser mesh of k-points may change the gradient by up to a quarter, or by 0.04 × 10²¹ V/m² where it is small."]}, "run_times": {"this_property": ["r²SCAN single point with electric field gradients (4 atoms, 16,384 k-points): 3.4 min on 4 vCPUs (Intel Xeon).", "r²SCAN single point with electric field gradients on a coarser k-mesh as a check (4 atoms, 19×19×19 k-mesh): 2.2 min on 4 vCPUs (Intel Xeon).", "r²SCAN single point (4 atoms, 3,456 k-points): 34 s on 4 vCPUs (AMD EPYC).", "Together these used 25 vCPU-minutes."]}}